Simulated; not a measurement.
{"film": "amorphous InGaZnO₄ of low density (4.75 g/cm³)", "defect": "an oxygen vacancy", "method": "Plane-wave PAW DFT in VASP 6.6.1, with the potentials In_d, Ga_d_GW, Zn, O and H, at 450 eV, in a periodic amorphous cell of about 72 metal atoms, made self-consistent at the one k-point (¼, ¼, ¼). Each run begins with a rough one in PBEsol, which in a charged cell gives a BRMIX warning, as it starts from neutral atoms. Every run is a single point at a structure that r²SCAN relaxed in our DFT code, in a cell that a learned potential had quenched. A defect's structure is a minimum from a search about one site. It needn't be the lowest there, nor its charge the stable one. The cell has one defect for about 100 O, and a uniform background cancels any charge. Its O are matched to the perfect film's by the least movement, which also names any vacant site, and a distance from the defect is from the nearest of that site and its H. r²SCAN and LAK are meta-GGAs, and HSE06 is a screened hybrid. A shift is a core electron's binding energy, as XPS sees it, less its element's mean in the perfect cell. An initial-state shift has no hole, and is that of the depth of r²SCAN's 1s level, for the metals too. A shift with the hole comes from the cost in total energy of taking an electron from one atom's O 1s, In 3d, Ga 2p or Zn 2p shell and out of the cell, while the valence electrons relax, without spin, and the atoms and the other core electrons are held. That cost less the 1s level's depth is set against its mean over eight O, or two atoms of that metal, drawn at random from the perfect cell, and the difference is added to the initial-state shift. A defect's cell is aligned with the perfect one on the levels of the half of the atoms that lie furthest from the defect. The atoms described are any hydroxyl's O, the nearest metal to any H on metal and, where electrons are trapped, the nearby metal or pair of metals whose spheres gain most s electrons in r²SCAN. Beside an H, those must also match the metals that hold the electrons in our DFT code. If that leaves no O or no metal, the most changed one is added, which is that within 4 Å whose 1s level the defect moves most, up or down. In, Ga and Zn count as bonded to O within 2.65, 2.35 and 2.5 Å, and to H within 2.45, 2.2 and 2.25, and H to O within 1.3.", "film's_making": "The film is modelled by 8 cubic, periodic and stoichiometric cells of 168 atoms, with no surface and no hydrogen of their own. A learned potential cooled each from a melt, at 10 K/ps from 1,900 to 700 K, in a swollen box that it then released, which left it less dense, with wider voids. r²SCAN relaxed the cells to zero pressure, though a cube keeps a shear stress of about 1 GPa, and aged them: it put a vacancy (neutral, and +2) or a proton at each O, or a hydride beside each metal atom, relaxed, undid that and relaxed again, and kept any form that was over 0.04 eV lower with no O–O or metal–metal bond. A wider search can still find lower ones. A sputtered or ALD film isn't made so, and its structure may differ.", "known_errors": "An initial-state shift can have the wrong sign beside a defect: in our first 450 or so defects, r²SCAN's hole added 0.4 to 1.0 eV at a hydroxyl, and took 0.3 to 1.0 eV from a metal with trapped electrons, 0.2 ± 0.1 from a hydride's metal and 0.1 ± 0.2 from an O beside a vacancy. Beside a charged defect that was alone, with no free carriers, the shifts would be roughly 0.2 eV higher for each positive charge and lower for each negative one, which can be 100% of them, and that isn't added. The few drawn atoms leave the zero of the shifts with a hole unsure by about 0.04 eV, or 8% of a shift of 0.5 eV. In five defects' cells, a cutoff of 600 eV or four k-points moved r²SCAN's shifts by at most 0.01 eV, or 2% of their mean size. Between gases, such shifts were within about 5% of those of PySCF with all electrons, though each metal had only two or three gases. No larger cell was tried, and no second code has repeated a film.", "lab_check": "Against hydroxyls' measured O 1s shifts in eight crystalline hydroxides and oxyhydroxides, r²SCAN's were 14% (0.16 eV) off on average, mostly too small, which passes our bar of 25%. LAK's and HSE06's were 12% off. In amorphous InGaZnO₄, ZnGa₂O₄ and ZnAl₂O₄, seven separations of O 1s from a metal's line, less the same in that metal's own oxide, were 92% (0.23 eV) off in r²SCAN, which misses that bar, though the sources themselves scatter by 0.1 to 0.3 eV. The shifts of metal–metal bonds in GaSe and InSe had the right sign and were 33% too small, but are too few for a test. No shift at a vacancy or a hydride was checked.", "series": "XPS shifts: oxygen vacancies in amorphous InGaZnO₄ of low density (4.75 g/cm³)", "cell": {"name": "cell 7, site 149", "atoms_with_no_defect": "In24 Ga24 Zn24 O96", "side_Å": 13.74, "film's_density_g/cm³": 4.75}, "charge": "+2", "metals_about_the_vacant_site_in_the_perfect_film": "InGaZn", "atoms_within_4_Å_of_the_defect_or_described_below,_by_their_numbers_in_this_cell,_xyz_in_Å": "the vacant site: 0.00 0.00 0.00; Zn 57: -0.46 -0.70 2.12; O 88: 1.70 1.91 0.17; O 121: -0.02 1.04 2.50; O 155: 0.38 -0.40 -3.24; Ga 28: 0.72 3.17 -0.58; In 15: 0.57 -2.25 -2.34; O 117: -2.35 -1.17 2.06; O 160: 0.25 -2.40 2.61; O 128: 0.22 -3.48 -0.69; In 19: 1.82 2.07 2.30; O 104: -1.66 -2.01 -2.65; O 98: 0.19 3.03 -2.32; O 142: -0.91 3.75 0.01", "atoms": [{"line": "O 1s of atom 98", "is": "the most changed O within 4 Å", "neighbours_(and_how_many_O_each_metal_has)": "Ga at 1.82 Å (4 O), Zn at 1.95 Å (4 O), In at 2.02 Å (6 O), In at 2.61 Å (6 O)", "from_the_defect_Å": 3.82, "in_the_perfect_film": "Ga at 1.84 Å (4 O), Zn at 1.91 Å (4 O), In at 2.00 Å (5 O)", "moved_from_there_Å": 0.74, "initial-state_shift_in_r²SCAN_eV": 0.01, "of_which_the_change_from_the_perfect_film_eV": 0.5, "shift_with_the_hole_eV": {"r²SCAN": 0.09, "LAK": 0.07, "HSE06": 0.1}}, {"line": "Zn 2p of atom 57", "is": "the most changed metal within 4 Å", "neighbours": "O at 1.84, 1.90 and 1.95 Å; nearest metal In at 2.89 Å", "from_the_defect_Å": 2.28, "in_the_perfect_film": "O at 1.92, 1.96, 1.99 and 2.04 Å; nearest metal In at 3.04 Å", "moved_from_there_Å": 0.33, "initial-state_shift_in_r²SCAN_eV": 0.76, "of_which_the_change_from_the_perfect_film_eV": 0.92, "shift_with_the_hole_eV": {"r²SCAN": 0.65, "LAK": 0.66, "HSE06": 0.7}}], "other_atoms_within_4_Å": {"columns": "the atom (and its neighbours), its distance from the defect in Å, its initial-state shift in r²SCAN, and the change in that from the perfect film, in eV", "rows": ["O 88 (InGaZn, was InGaZn2) 2.56 -0.16 0.17", "O 121 (InGaZn) 2.71 0.24 0.47", "O 155 (In3Ga) 3.29 -0.21 0.09", "Ga 28 (4 O) 3.30 0.12 0.48", "In 15 (5 O, was 4 O) 3.30 0.85 0.41", "O 117 (In3Zn) 3.34 0.06 0.07", "O 160 (In2Zn2) 3.55 0.49 0.21", "O 128 (InZn3) 3.56 0.88 0.12", "In 19 (5 O) 3.58 -0.61 0.21", "O 104 (InGa2) 3.72 -0.32 -0.40", "O 142 (InGaZn) 3.86 -0.37 0.16"]}, "initial-state_shifts_in_r²SCAN_of_the_cell's_95_O": {"mean_change_from_the_perfect_film_of_the_9_within_4_Å_eV": 0.15, "greatest_eV": {"here": 0.99, "at_the_same_sites_in_the_perfect_film": 0.76}, "number_over_+0.8_eV": {"here": 2, "at_the_same_sites_in_the_perfect_film": 0}}, "rough_addition_to_the_shifts_beside_the_defect_if_it_were_alone,_with_no_background_or_free_carriers,_as_a_point_charge_in_the_film's_calculated_static_permittivity_eV": 0.62, "mean_seconds_for_one_hole_on_16_vCPUs,_with_the_last_two_starting_from_r²SCAN's_orbitals": {"the start in PBEsol": 292, "r²SCAN": 525, "LAK": 612, "HSE06": 3192}, "run_times": ["r²SCAN ground state, with core levels and field gradients, in VASP, 2 runs (167 to 168 atoms): 698 to 931 s each on 16 vCPUs (AMD EPYC, Intel Xeon).", "single points with a core hole in r²SCAN, then LAK, then HSE06, in VASP, 2 runs (167 atoms): 4,367 to 4,878 s each on 16 vCPUs (AMD EPYC).", "LAK ground state, with core levels and field gradients, in VASP (167 atoms): 1,181 s on 16 vCPUs (AMD EPYC).", "HSE06 ground state, with core levels and field gradients, in VASP (167 atoms): 7,341 s on 16 vCPUs (Intel Xeon)."]}